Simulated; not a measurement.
{"formula": "PdF4", "space_group": "Fdd2", "property": "second-order optical susceptibility", "method": {"name": "r²SCAN perturbation theory to third order, for the electrons at low frequency with the ions held", "program": "The DFT code, with our own scripts for the figures over directions", "known_error": "In our tests on CdTe, ZnGeP₂, GaAs and ZnO, whose gaps in r²SCAN are under 1.5 eV, the largest entries were 1.2, 1.2, 1.35 and 3.2 times those measured with infrared light (ZnO's by Zu et al., arXiv:2304.14532), and a smaller entry was far rougher."}, "notes": ["The response has local fields but no excitons, and keeps r²SCAN's own gap, which is about 1.3 eV on its k-mesh, though a mesh can miss the band edges.", "d is half of χ⁽²⁾, in Voigt's notation with x, y and z along a, b and c. Symmetry, and Kleinman's at low frequency, gives the entries that aren't listed, and all change sign in the inverted crystal.", "A powder's d is Kurtz and Perry's root mean square over orientations, which ignores phase matching. The largest d is a size, without its sign.", "Miller's ratio is the powder's d over the cube of the mean linear susceptibility.", "The remaining notes are on the crystal's structure and ground state.", "In our tests on compounds of Rh, Ir, Pd, Pt or Au with oxygen or a halogen, the gap in r²SCAN was typically 30 to 50% narrower than HSE06's, which may itself be too wide."], "values": {"powder_d_pm_per_V": 21.0, "largest_d_with_pump_and_harmonic_polarised_alike_pm_per_V": 28.1, "light_polarised_for_that_d": "at θ = 55° from z and φ = 0° from x", "d_pm_per_V": {"d31": -24.5, "d32": -18.3, "d33": 0.88}, "refractive_indices_for_light_polarised": {"along a": 2.101, "along b": 2.111, "along c": 1.801}, "miller_ratio_pm_per_V": 0.75}, "structure": {"cell": {"a": 9.16, "b": 9.426, "c": 5.794}, "sites": [["Pd", "8a", 0, 0, 0], ["F", "16b", 0.1132, 0.0895, 0.7807], ["F", "16b", 0.1144, 0.0915, 0.2589]], "relaxed_in": "r²SCAN", "starting_structure": "a measured one from the Crystallography Open Database"}, "ground_state": {"method": "r²SCAN", "program": "dft", "energy_above_hull_meV_per_atom": 0, "magnetic_order": "none"}, "run_times": {"this_property": ["r²SCAN DFPT Raman tensors and χ⁽²⁾ with their ground state (10 atoms, 5×5×5 k-mesh, further k-points of its own for the field's response): 54 s on 16 vCPUs (AMD EPYC)."]}}